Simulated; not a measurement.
{"formula": "Ba5SrAs4", "space_group": "Immm", "property": "band gap", "method": {"name": "HSE06, without phonons or spin–orbit coupling, but for the values that name the coupling", "program": "dft", "known_error": "In our tests on 27 semiconductors to which it gave under 1 eV, HSE06 missed the measured gap by 0.2 eV on average."}, "notes": ["The change that spin–orbit coupling makes to the gap is from HSE06 made self-consistent with it.", "Coordinates of k are in the reciprocal axes of the conventional cell."], "caution": "Some of these results are doubtful; see the notes after them.", "structure": {"cell": {"a": 4.786, "b": 8.962, "c": 19.07}, "sites": [["Ba", "2a", 0, 0, 0], ["Ba", "8l", 0, 0.2269, 0.3344], ["Sr", "2d", 0.5, 0, 0.5], ["As", "4h", 0, 0.2466, 0.5], ["As", "4j", 0.5, 0, 0.2893]], "relaxed_in": "r²SCAN+rVV10", "starting_structure": "a calculated one from the Alexandria database"}, "values": {"band_gap_eV": 0.24, "gap_type": "indirect, but nearly direct", "valence_top_at": "zone-boundary point k = (0, 0, 1)", "conduction_bottom_at": "Γ", "least_direct_gap_eV": 0.25, "least_direct_gap_at": "Γ", "band_gap_with_spin_orbit_eV": 0.21, "least_direct_gap_with_spin_orbit_eV": 0.22}, "ground_state": {"method": "r²SCAN+rVV10", "program": "dft", "energy_above_hull_meV_per_atom": 106, "band_gap_eV": 0.0, "magnetic_order": "none"}, "notes_on_the_results": {"notes": ["In so narrow a gap the coupling may have inverted the bands, which this calculation doesn't check.", "The remaining notes are on the crystal's structure and ground state.", "The ground state's bands, in r²SCAN+rVV10, touch or overlap only slightly, and that functional can close a real gap."]}, "run_times": {"this_property": ["HSE06 single point with band energies, 2 runs (10 atoms, 48 k-points): 29 s (bands at 2 k-points) and 29 s (bands at 4 k-points) on 32 vCPUs (AMD EPYC).", "HSE06 single point with band energies, 6 runs (10 atoms): from 14 s (15 k-points, bands at 4 k-points) to 36 s (36 k-points, bands at 5 k-points) on 16 vCPUs (AMD EPYC), summing to 2.5 min.", "r²SCAN+SOC single point with band energies (10 atoms, 64 k-points, with a search for the band edges over many further k-points): 27 s on 16 vCPUs (AMD EPYC).", "HSE06+SOC single point (10 atoms, 36 k-points): 3.1 min on 16 vCPUs (AMD EPYC).", "HSE06+SOC single point with band energies, 2 runs (10 atoms, 36 k-points, bands at 5 k-points): 2.1 to 2.6 min each on 32 vCPUs (AMD EPYC).", "r²SCAN single point (10 atoms, 24 k-points): 10 s on 4 vCPUs (AMD EPYC).", "r²SCAN single point (10 atoms, 288 k-points): 10 s on 16 vCPUs (AMD EPYC).", "r²SCAN single point with band energies (10 atoms, 135 k-points, bands at 100 k-points): 16 s on 16 vCPUs (AMD EPYC).", "r²SCAN single point with band energies (10 atoms, 135 k-points, bands at 15 k-points): 20 s on 4 vCPUs (AMD EPYC).", "Together these used 4.8 vCPU-hours."]}}